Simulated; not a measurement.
{"formula": "Rb3Pm3PaS8", "space_group": "R-3m", "property": "electric field gradients and quadrupole couplings", "method": {"name": "r²SCAN+rVV10", "program": "our DFT code", "known_error": "In our tests on 74 crystals, none a known magnet or with a U, 83 quadrupole couplings lay typically 10% from the measured ones, but small ones can be far off, and in four salts with nearly degenerate d orbitals Fe's Mössbauer splittings were mostly 1.6 to 3 times too large."}, "notes": ["The gradients are for atoms at rest. Vzz is the tensor's principal value of largest size. A coupling is the size of eQVzz/h, for the isotope's tabulated quadrupole moment Q (Stone, IAEA, INDC(NDS)-0833, 2021). A site's number counts its element's sites in the structure's order.", "Spin–orbit coupling is left out, which can move the gradients at and beside Pa. In our tests it moved some heavy elements' by next to nothing, and Bi's in Bi₂Se₃ by over half.", "The gradients are those of the magnetic state, whose order, uneven filling of the orbitals or slight distortion can give a site a gradient or an asymmetry that the structure's symmetry forbids. Where it makes a site's atoms differ, the largest is given. An NQR line leaves out the hyperfine field of that order, which would split it.", "Any hyperfine field from the 4f moments of Pm is left out.", "The remaining notes are on the crystal's structure and ground state.", "Few compounds of Pa have been made, so a missing competing phase is likelier than usual.", "Pm is calculated as trivalent, with its 4f electrons held in the core, so their moment and levels are left out. Its PAW file is pslibrary's, regenerated with an added f projector that was set by agreement with VASP.", "A partly filled 5f shell has several states in r²SCAN, and a calculation can end in one that is up to 0.1 eV per atom above the lowest, with another gap and another ranking of the magnetic orders.", "r²SCAN puts the filled 5f levels of protactinium too high and the empty ones too low, so the real gap may be much wider than r²SCAN's.", "The ground state's values with spin–orbit coupling are our DFT code's without it, plus the changes that VASP finds in r²SCAN, since our DFT code can't add it with our PAW files that hold 4f electrons in the core.", "r²SCAN+rVV10 can choose the wrong magnetic order, or give one to a crystal that really has none."], "caution": "The crystal's structure or ground state is in some doubt; see the notes after the results.", "structure": {"cell": {"a": 8.255, "c": 23.136}, "sites": [["Rb", "9d", 0.5, 0, 0.5], ["Pm", "9e", 0.5, 0, 0], ["Pa", "3a", 0, 0, 0], ["S", "6c", 0, 0, 0.2677], ["S", "18h", 0.162, 0.838, 0.064]], "relaxed_in": "r²SCAN+rVV10", "starting_structure": "a calculated one from the Alexandria database"}, "values": {"sites": {"Rb": {"Vzz_1e21_V_per_m2": -5.31, "asymmetry": 0.33, "Vzz_axis": "along c", "isotope": "87Rb", "quadrupole_coupling_size_MHz": 17.1, "highest_NQR_line_MHz": 8.73}, "Pm": {"Vzz_1e21_V_per_m2": null}, "Pa": {"Vzz_1e21_V_per_m2": null}, "S1": {"Vzz_1e21_V_per_m2": 0.59, "asymmetry": 0.0, "isotope": "33S", "quadrupole_coupling_size_MHz": 0.99, "highest_NQR_line_MHz": 0.495}, "S2": {"Vzz_1e21_V_per_m2": -0.82, "asymmetry": 0.49, "isotope": "33S", "quadrupole_coupling_size_MHz": 1.37, "highest_NQR_line_MHz": 0.712}}}, "ground_state": {"method": "r²SCAN+rVV10", "program": "our DFT code", "energy_above_hull_meV_per_atom": 13, "magnetic_order_without_4f_moments": "ferromagnetic", "kind_of_order_is_decided_in_this_method": false}, "notes_on_the_results": {"notes": ["In 10²¹ V/m², Vzz comes out as +5.98 (asymmetry 0.15) at Pm. That isn't given as a value, since the 4f electrons are frozen as a round shell, which leaves out their own gradient.", "In 10²¹ V/m², Vzz comes out as +13.4 (asymmetry 0.00) at Pa. That isn't given as a value, since the f shell may be partly filled, and this calculation can't be relied on for which of its orbitals are filled.", "The remaining notes are on the crystal's structure and ground state.", "The ground state's moments on protactinium are the spins alone, without the orbital moments that spin–orbit coupling brings. The real moments on protactinium, and their order, may be quite different, or they may vanish.", "The magnetic order is undecided, since the lowest states are too close to rank with confidence. The spins lie 8.3 Å or more apart and hardly couple, so they would be paramagnetic at all but the lowest temperatures.", "The gap depends on the order: in r²SCAN+rVV10 and on the same k-points, another state, with opposed spins and no net moment, has a gap that is 0.06 eV wider.", "The ground state's band edges weren't searched for again with spin–orbit coupling, so its gap with that may be too wide."]}, "run_times": {"this_property": ["Our DFT code, r²SCAN+rVV10 single point with electric field gradients (15 atoms, 128 k-points, spin-polarised): 42 s on 16 vCPUs (Intel Xeon)."]}}